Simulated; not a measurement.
{"formula": "TiS2", "space_group": "R-3m", "property": "point defect", "of": {"defect": "Al on Ti's site"}, "method": {"name": "r²SCAN+rVV10 supercell at one k-point, searched from several starting structures in PBEsol, corrected for its size, and set against HSE06's band edges", "program": "VASP 6.6.1, with our DFT code for the band edges and the permittivity, and pydefect 0.10.1 for the correction", "known_error": "Twenty-four acceptors' levels were 0.26 eV from measured ones on average, and mostly too deep; formation energies were 0.5 eV off for Schottky and Frenkel pairs, nearly all in halides, and a like calculation of neutral oxygen vacancies was 0.8 eV off."}, "notes": ["Charges from +1 to −1 were calculated, in a supercell of 48 atoms whose images lie 10.1 Å apart. There, at one mean-value k-point, away from Γ, VASP relaxed seven defect structures with PBEsol, and then, with r²SCAN+rVV10, the best at each charge that the defect held. A relaxation stops, often at its first step in the second functional, once it is predicted to gain under 4 meV more in the first or 8 meV in the second, and that gain is counted. One that runs out of steps may have up to 50 meV left. The size correction (after Kumagai and Oba) uses a static permittivity of 6 to 130 by axis.", "Only the nearest neighbours are listed, so longer bonds may be left out."], "caution": "The crystal's structure or ground state is in some doubt; see the notes after the results.", "structure": {"cell": {"a": 3.41, "c": 18.91}, "sites": [["Ti", "3a", 0, 0, 0], ["S", "6c", 0, 0, 0.4076]], "relaxed_in": "r²SCAN+rVV10", "starting_structure": "a calculated one from the Materials Project"}, "values": {"host_band_gap_eV": 0.66, "stable_charges": [0, -1], "transition_levels": [{"charges": "0/-1", "above_valence_band_eV": 0.0, "below_conduction_band_eV": 0.65, "kind": "shallow acceptor"}], "formation_energy_with_fermi_level_at_valence_band_top_eV": {"+1": 1.67, "0": 1.01, "-1": 1.01}, "formation_energy_with_fermi_level_in_mid_gap_eV": 0.68, "growth_for_these_energies": {"favours_the_defect": "most", "chemical_potentials_from_elements_at_0_K_eV": {"Al": -2.88, "Ti": -4.11}, "in_equilibrium_with": ["solid TiS₃ from the Materials Project", "solid Al₂S₃ from the Materials Project"]}}, "ground_state": {"method": "r²SCAN+rVV10", "program": "our DFT code", "energy_above_hull_meV_per_atom": 27, "magnetic_order": "none"}, "notes_on_the_results": {"notes": ["Aligned by the mean electrostatic potential, HSE06's valence-band top lies 0.19 eV below r²SCAN+rVV10's, and its conduction-band bottom 0.31 eV above r²SCAN+rVV10's, whose gap is 0.16 eV with the supercell's settings. Unless it is said below, a deep level stays put while those edges move, so its depth changes by that edge's shift.", "The level (0/−1) is shallow: no deeper state of its hole was found by a search that began in PBEsol, and a hydrogen-like model with a calculated band mass of 0.26 free-electron masses binds it by under 0.01 eV. No positive state was found to be stable in the gap (though the crossing (+1/−1) lies only 0.33 eV inside the valence band).", "At a charge of −1, it has 6 S at 2.40 Å, where Ti had 6 S at 2.42 Å.", "At a charge of +1 it or the atoms near it can rearrange, but the best such structure that was found misses being stable by 0.66 eV where it comes nearest: it has 6 S at 2.31 to 2.50 Å, where Ti had 6 S at 2.42 Å, and lies 0.3 Å off the site, and 2 S atoms have moved 0.6 to 0.8 Å off their sites.", "The remaining notes are on the crystal's structure and ground state.", "The crystal's relaxation moved far from the starting structure.", "The crystal lies 27 meV per atom above another structure of this formula, one from the Materials Project in space group P-3m1.", "In r²SCAN+rVV10, a gap as narrow as this crystal's is often half the real one, or less."]}, "run_times": {"this_property": ["Our DFT code, r²SCAN single point, 2 runs (3 atoms): 5 s (196 k-points) and 6 s (722 k-points) on 4 vCPUs (AMD EPYC).", "Our DFT code, r²SCAN single point with band energies, 3 runs (3 atoms, 432 k-points): from 5 s (bands at 8 k-points) to 7 s (bands at 214 k-points) on 4 vCPUs (AMD EPYC), summing to 17 s.", "Our DFT code, HSE06 single point with band energies (3 atoms, 256 k-points, bands at 1 k-point): 15 s on 16 vCPUs (AMD EPYC).", "Our DFT code, HSE06 single point (3 atoms, 256 k-points): 9 s on 16 vCPUs (AMD EPYC).", "Our DFT code, r²SCAN DFPT Γ-point phonons, permittivity and Born charges with their ground state (3 atoms, 722 k-points, 3,136-point k-mesh for the density and further k-points of its own for the field's response): 26 s on 16 vCPUs (AMD EPYC).", "pydefect, finite-size charge corrections, 6 runs: 4 s each on 4 vCPUs (AMD EPYC), summing to 24 s.", "Its runs, timed or not, include those on the perfect crystal, and any on an element, but not those behind its hull of competing phases."]}}